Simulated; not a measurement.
{"formula": "MgFeCrO4", "space_group": "P4_122", "property": "lattice thermal conductivity", "of": {"temperature_K": 600}, "method": {"name": "the phonons' Boltzmann equation with three-phonon, four-phonon and isotope scattering but none by spins, and wave-like tunnelling between branches, on forces from r²SCAN+U", "program": "The DFT code, phono3py 4.13 and FourPhonon 1.3, with our own scripts for the force constants", "known_error": "In our test of r²SCAN near 300 K on 44 crystals that are bonded in three dimensions, it lay typically 13% above single crystals' measured values and 50% above polycrystals', and one in ten was off by a factor of 2. None of those was a metal or a magnet, or held hydrogen."}, "notes": ["The conductivity is a mean over directions, for the perfect lattice as it is at 0 K, whether or not that survives to this temperature.", "The force constants were fitted to the forces in 50 randomly displaced supercells, with Born charges found by perturbation theory with PBEsol+U, on the crystal as relaxed in that, with a U of 2.8 eV on Cr and 3.5 eV on Fe.", "The forces are those of the ferrimagnetic state that was calculated, at 0 K. Heat that the spins carry is left out, and so is their scattering of phonons. That scattering would lower the lattice's part, above all where the spins are disordered. In our test at 300 K, MnF₂, MnO and MnTe, and NiO and Fe₂O₃ with a U, came out at 0.7 to 1.4 times their measured conductivities, but Cr₂O₃ at 3.4 times.", "The strongest bonds set the cubic forces' share, which says little of a loosely held atom.", "The carriers' medians are weighted by the heat that each mode carries, and that of the free path needn't be the product of the other two. These medians follow whichever modes still carry the heat, so more scattering can raise them.", "Branches are counted from the lowest at each wavevector.", "The phonons' mesh has 245 wavevectors, and a listed mode's share of the heat is that of all its equivalent wavevectors together. The modes nearest Γ also stand for the longer waves that the mesh misses, so their shares, and those of the lowest frequencies, depend on the mesh.", "Tunnelling between branches is in the conductivity, and is left out of the shares of the heat and of the medians.", "The crystal is taken as perfectly ordered, and any mixing of its elements on one kind of site, as in a solid solution, would usually lower the conductivity, and greatly if their masses differ widely.", "An element's sites are numbered in the order in which the structure lists them.", "The heat capacity and the diffusivity too are the vibrations' alone.", "Wavevectors q are in the reciprocal axes of the conventional cell.", "The remaining notes are on the crystal's structure and ground state.", "In our tests on oxides, the gap in r²SCAN with a U missed measured ones by 0.5 eV on average, and was about as often too wide as too narrow.", "r²SCAN+U can choose the wrong magnetic order, or give one to a crystal that really has none."], "structure": {"cell": {"a": 5.893, "c": 8.322}, "sites": [["Mg", "4a", 0, 0.2479, 0], ["Fe", "4c", 0.2516, 0.2516, 0.375], ["Cr", "4b", 0.5, 0.2476, 0], ["O", "8d", 0.016, 0.2595, 0.7516], ["O", "8d", 0.2587, 0.4862, 0.9881]], "relaxed_in": "r²SCAN+U (U = 2.5 eV on Fe and 1 eV on Cr)", "starting_structure": "a calculated one from the Open Quantum Materials Database"}, "values": {"conductivity_W_per_m_K": 15, "conductivity_by_axis_W_per_m_K": {"a": 14, "b": 14, "c": 15}, "isotopically_pure_conductivity_W_per_m_K": 15, "conductivity_in_100_nm_grains_W_per_m_K": 8.6, "conductivity_by_axis_within_one_100_nm_grain_W_per_m_K": {"a": 8.4, "b": 8.4, "c": 8.8}, "frequency_below_which_heat_is_carried_in_100_nm_grains_cm-1": {"50%": 113, "90%": 260}, "percent_of_heat_by_the_lowest_three_branches_in_100_nm_grains": 63, "lattice_thermal_diffusivity_mm2_per_s": 4.0, "isochoric_heat_capacity_MJ_per_m3_K": 3.68, "heat_carriers": {"median_free_path_nm": 58, "median_speed_km_per_s": 4.4, "median_lifetime_ps": 12, "percent_of_heat_capacity_that_carries_half_the_heat": 0.55}, "frequency_below_which_heat_is_carried_cm-1": {"50%": 90, "90%": 191}, "percent_of_heat_by_frequency_cm-1": {"0 to 50": 19, "50 to 100": 38, "100 to 150": 27, "150 to 200": 6, "200 to 250": 3, "250 to 300": 3, "over 300": 3}, "percent_of_heat_by_branch": {"1": 21, "2": 36, "3": 20, "4": 7, "5": 4, "6": 1, "7 to 84": 12}, "modes_that_carry_the_most_heat": [{"branch": 2, "at": "q = (1/7, 0, 0)", "equivalent_wavevectors": 4, "frequency_cm-1": 38, "speed_km_per_s": 4.7, "lifetime_ps": 100, "percent_of_heat": 7.0}, {"branch": 3, "at": "q = (1/7, 0, 0)", "equivalent_wavevectors": 4, "frequency_cm-1": 67, "speed_km_per_s": 8.2, "lifetime_ps": 23, "percent_of_heat": 4.7}, {"branch": 3, "at": "q = (1/7, 0, 1/5)", "equivalent_wavevectors": 8, "frequency_cm-1": 95, "speed_km_per_s": 8.1, "lifetime_ps": 13, "percent_of_heat": 4.7}, {"branch": 1, "at": "q = (0, 0, 1/5)", "equivalent_wavevectors": 2, "frequency_cm-1": 38, "speed_km_per_s": 4.7, "lifetime_ps": 100, "percent_of_heat": 3.5}, {"branch": 2, "at": "q = (0, 0, 1/5)", "equivalent_wavevectors": 2, "frequency_cm-1": 38, "speed_km_per_s": 4.6, "lifetime_ps": 100, "percent_of_heat": 3.4}, {"branch": 2, "at": "q = (1/7, 1/7, 1/5)", "equivalent_wavevectors": 8, "frequency_cm-1": 66, "speed_km_per_s": 4.6, "lifetime_ps": 30, "percent_of_heat": 3.1}, {"branch": 1, "at": "q = (1/7, 1/7, 0)", "equivalent_wavevectors": 4, "frequency_cm-1": 53, "speed_km_per_s": 4.6, "lifetime_ps": 50, "percent_of_heat": 2.9}, {"branch": 2, "at": "q = (1/7, 1/7, 0)", "equivalent_wavevectors": 4, "frequency_cm-1": 54, "speed_km_per_s": 4.5, "lifetime_ps": 49, "percent_of_heat": 2.7}], "heat_capacity_weighted_anharmonic_linewidth_percent_of_frequency": 1.4, "cubic_forces_at_classical_thermal_displacements_percent_of_harmonic": 22, "four_phonon_percent_of_heat_carrying_phonons_scattering": 5, "tunnelling_percent_of_conductivity": 6}, "ground_state": {"method": "r²SCAN+U", "program": "dft", "energy_above_hull_meV_per_atom": 0, "magnetic_order": "ferrimagnetic"}, "notes_on_the_results": {"notes": ["The conductivity would be 5% higher without four-phonon scattering, and unchanged in the relaxation-time approximation.", "Our own correction for the longest sound waves, which phono3py's mesh samples poorly, gives 16% of the conductivity.", "The grains' walls are taken to scatter every phonon. The conductivity in grains includes 0.86 W/(m K) of tunnelling, which was calculated again with the walls' scattering added to the modes' widths. The values by axis within one grain include tunnelling.", "Tunnelling isn't calculated again for the mean values without four-phonon scattering and with one isotope of each element, but is held at 0.85 W/(m K).", "By the fitted force constants, the lowest optical mode at Γ is 152 cm⁻¹, moving the atoms mostly perpendicular to c, with 47% of its kinetic energy on Fe, 25% on Cr and 21% on O (11% on O2 and 10% on O1); and the lowest mode of the waves that double the cell, at Z, is 91 cm⁻¹, moving the atoms mostly perpendicular to c, with 31% of its kinetic energy on O (16% on O2 and 15% on O1), 30% on Fe, 27% on Cr and 12% on Mg. A mode can be low because its atoms are heavy, so these shares needn't show which atom is held most loosely.", "A separate calculation of its harmonic spectrum, by frozen waves, found no imaginary mode at its own wavevectors."]}, "run_times": {"this_property": ["Drawing of randomly displaced supercells: 2 s on 4 vCPUs (AMD EPYC).", "r²SCAN+U single point, 54 runs (spin-polarised): from 17 s (84 atoms, 4 k-points) to 2.3 min (140 atoms, 6 k-points) on 16 vCPUs, summing to 49 min.", "PBEsol+U single point, 2 runs (28 atoms, spin-polarised): 36 s (150 k-points) and 43 s (36 k-points) on 4 vCPUs.", "PBEsol+U relaxation (28 atoms, 36 k-points, spin-polarised, 5 steps): 14 s on 16 vCPUs (Intel Xeon).", "PBEsol+U single point with band energies, 3 runs (28 atoms, 150 k-points, spin-polarised): from 34 s (bands at 12 k-points) to 43 s (bands at 65 k-points) on 16 vCPUs (Intel Xeon), summing to 1.9 min.", "PBEsol+U DFPT permittivity and Born charges with their ground state (28 atoms, 64 k-points, further k-points of its own for the field's response, spin-polarised): 50 s on 16 vCPUs (Intel Xeon).", "phono3py and FourPhonon, phonon Boltzmann transport with three-phonon scattering and randomly sampled four-phonon processes, after a fit of force constants to given forces (28 atoms, 245 three-phonon q-points): 10 min on 16 vCPUs (AMD EPYC).", "Together these used 17 vCPU-hours."]}}